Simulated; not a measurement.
{"material": "Pm-3m YMg(111) on P3₁21 IrGe₄(0001)", "family": "joints between two conductors", "design": {"substrate": "IrGe4", "film": "YMg", "fit": 1}, "method": "One abrupt interface between two stoichiometric slabs in vacuum, at 0 K, with the film strained to the substrate. Indices are on the axes of each space group's standard setting. Each crystal was relaxed beforehand in r²SCAN+rVV10 in VASP. The learned potential PET-MAD ranked its faces and endings, and with D3 chose the arrangement, and but for magnetic metals and some other magnets set the film's thinning and inner displacements and each slab's far face, which DFT holds as they are. r²SCAN+rVV10 in our DFT code (PAW, 480 eV, dipole correction) relaxed up to 6 Å on each side of the interface, and the same atoms of each slab alone, for up to three pairs of endings. The values are those of the pair with the highest work of separation less the cost of its two cuts, which is the potential's less what the bare slabs gain in DFT.", "check_against_measurements": {"summary": "The works were compared with published values for 30 pairs. The 6 pairs of solid elements, whose values rest on estimated surface energies, were 0.27 J/m² off (root mean square), but the 24 of a metal on a carbide, nitride or boride, mostly measured as liquid drops and then raised by 28% (the median by which the solid metals' calculated surface energies exceed their liquids' measured surface tensions), were 1.3 J/m² too high on average, and their differences hardly beat predicting none (1.15 against 1.26 J/m²). The work functions of 41 faces, nearly all of elements, were 0.31 eV off, and 0.11 eV too low on average. Works between other compounds, and the distance, are unchecked. About a fifth of the library was added after this comparison: most of its magnets, ordered alloys and semimetals, every crystal of over 24 atoms, and those with Pr, Nd or a noble gas.", "properties": {"work of separation": {"bar": "missed, with an error in a change of 1.18 J/m², against a bar of 0.45 and 1.44 for predicting no change", "least_change_taken_as_resolved": "1.45 J/m²"}, "contact potential": {"bar": "missed, with an error in a change of 0.41 eV, against a bar of 0.30 and 0.82 for predicting no change", "least_change_taken_as_resolved": "0.45 eV"}}}, "warnings": ["Nothing tests how far the two crystals would react in time, or whether this interface could be grown. Other faces, endings or oxygen contents can give very different values."], "caution": "Some of these results are doubtful; see the notes after them.", "substrate": {"formula": "IrGe4", "space_group": "P3_121", "lattice_lengths_A": [6.206, 6.206, 7.779], "face": "(0001)", "cells_in_the_ending": 1, "outer_planes_before_relaxing": "Ge, Ge at 0.9 Å, Ir at 1.3 Å, Ge at 1.7 Å (the cut goes through a plane of Ge₂, and leaves it partly filled, with Ge)", "on_the_relaxed_bare_face": "each element's outermost atom lies at a depth of 0.0 Å for Ge and 1.1 Å for Ir", "bare_work_function_eV": 4.58}, "film": {"formula": "YMg", "space_group": "Pm-3m", "lattice_lengths_A": [3.802, 3.802, 3.802], "face": "(111)", "cells_in_the_ending": 1, "outer_planes_before_relaxing": "Y, Mg at 1.1 Å, Y at 2.2 Å", "on_the_relaxed_bare_face": "each element's outermost atom lies at a depth of 0.0 Å for Y and 1.0 Å for Mg", "note": "The lattice lengths are the unstrained crystal's, and the bare levels the strained film's.", "bare_work_function_eV": 2.78}, "fit": "4 cells of YMg(111) on 3 of IrGe₄(0001), with [1-10] along [1-100], in 100.1 Å² and 123 atoms; the film is strained by −0.1% and −0.1% in the plane and +0.2% along its normal", "values": {"work_of_separation_J_per_m2": 3.35, "shortest_distance_across_A": 2.62, "contact_potential_eV": -1.79}, "standard_errors": {"work_of_separation_J_per_m2": 0.02, "contact_potential_eV": 0.01, "shortest_distance_across_A": 0.03}, "definitions": {"work_of_separation_J_per_m2": "The energy to part the interface into two relaxed slabs, with the film still strained.", "shortest_distance_across_A": "The shortest distance between an atom of the substrate and one of the film.", "contact_potential_eV": "The film's work function less the substrate's, on the bare faces that join.", "standard_errors": "Rough allowances for tied endings, a field in a slab, charge in r²SCAN's bands or a semimetal's gap on the k-mesh. They aren't statistical, and leave out the method's own error."}, "search": ["the learned potential PET-MAD, with D3's dispersion, relaxed 96 placings of 6 pairs of endings, and has a work of separation of 3.38 J/m² for this one", "IrGe₄ ends, before relaxing and in one cell of its face, in Ge, Ge at 0.9 Å, Ir at 1.3 Å, Ge at 1.7 Å (the cut goes through a plane of Ge₂, and leaves it partly filled, with Ge)", "YMg ends, before relaxing and in one cell of its face, in Y, Mg at 1.1 Å, Y at 2.2 Å"], "other_endings": ["in the same DFT with IrGe₄ ending in Ge₂, Ge at 0.9 Å, Ir at 1.3 Å, Ge at 1.7 Å, which ranks 0.10 J/m² behind: contact potential −1.78 eV and work of separation 3.31 J/m², with a bare work function of 4.57 eV for IrGe₄ and Mg–Ge nearest across (its joined cell's furthest atom, of Ge, moved 3.34 Å; less sure, for a rearranged joined cell, a rearranged bare slab and the start of a reaction or of mixing)", "in the same DFT with IrGe₄ ending in Ge, Ir at 0.4 Å, Ge at 0.8 Å, Ge₂ at 1.7 Å, which ranks 0.24 J/m² behind: contact potential −1.88 eV and work of separation 3.17 J/m², with a bare work function of 4.66 eV for IrGe₄ and Mg–Ge nearest across (its joined cell's furthest atom, of Ge, moved 2.60 Å; less sure, for a rearranged joined cell, a rearranged bare slab and the start of a reaction or of mixing)", "another pair of endings ties with the first, in this ranking or in the potential's alone, so its values could have come first"], "bonding": "shortest distance across 2.62 Å (Y–Ge, the film's atom first); contacts within 1.17 times their covalent radii and 0.7 Å of both atoms' shortest: Y–Ge 29.0 per nm² at 2.62–3.50 Å, Y–Ir 6.0 per nm² at 2.71–3.47 Å, Mg–Ge 7.0 per nm² at 2.78–2.99 Å, Mg–Ir 1.0 per nm² at 2.89 Å", "structure": {"cell_A": [[0.0, 10.749, 0.0], [-9.309, -5.375, 0.0], [0.0, 0.0, 40.32]], "symbols": "Ge Ge Ir Ge Ge Ge Ge Ir Ge Ge Ge Ge Ir Ge Ge Ge Ge Ir Ge Ge Ge Ge Ir Ge Ge Ge Ge Ir Ge Ge Ge Ge Ir Ge Ge Ge Ge Ir Ge Ge Ge Ge Ir Ge Ge Ge Ge Ir Ge Ge Ge Ge Ir Ge Ge Ge Ge Ir Ge Ge Ge Ge Ir Ge Ge Ge Ge Ir Ge Ge Ge Ge Ir Ge Ge Mg Y Mg Y Mg Y Mg Y Mg Y Mg Y Mg Y Mg Y Mg Y Mg Y Mg Y Mg Y Mg Y Mg Y Mg Y Mg Y Mg Y Mg Y Mg Y Mg Y Mg Y Mg Y Mg Y Mg Y", "substrate_atoms": 75, "positions_from_the_learned_potential_A": [[-9.26, -5.18, 7.41], [-6.27, 2.76, 8.12], [-4.07, 3.74, 8.76], [-4.13, 1.22, 8.92], [-0.29, 0.52, 9.94], [-1.9, 3.33, 9.87], [-5.34, 3.93, 10.81], [-7.35, 5.39, 11.24], [-2.18, 1.43, 11.57], [-3.36, 4.95, 12.5], [-5.03, 2.06, 12.52], [-7.0, 4.2, 13.42], [-0.98, 1.7, 13.81], [-3.24, 2.79, 14.2], [-8.93, 5.38, 15.2], [-5.48, 5.34, 15.12], [-6.41, 2.53, 16.23], [-4.11, 3.68, 16.5], [-3.9, 1.19, 16.96], [-0.51, 1.19, 18.84], [-1.69, 3.42, 17.36], [-5.46, 4.21, 18.77], [-7.45, 5.67, 18.85], [-2.13, 0.18, 20.81], [-5.74, 1.89, 20.48], [-3.05, 5.57, 7.41], [-0.06, 2.76, 8.12], [-7.17, -1.63, 8.76], [-7.24, -4.15, 8.92], [-3.39, 5.9, 9.94], [-5.0, -2.04, 9.87], [-8.44, -1.44, 10.81], [-1.14, 5.39, 11.24], [-5.28, 6.8, 11.57], [-6.46, -0.43, 12.5], [-8.13, -3.32, 12.52], [-0.8, 4.2, 13.42], [-4.09, 7.08, 13.81], [-6.34, -2.59, 14.2], [-2.69, 5.4, 15.15], [-8.54, 0.02, 15.07], [-0.02, 2.71, 15.79], [-7.14, -1.71, 16.32], [-7.1, 6.55, 16.62], [-3.45, 5.84, 17.9], [-5.07, -1.93, 17.86], [-8.31, -1.09, 18.35], [-1.16, 5.4, 18.74], [-5.51, 6.88, 19.73], [-7.88, -2.96, 20.2], [-6.15, 0.19, 7.41], [-3.17, 8.14, 8.12], [-0.96, 9.12, 8.76], [-1.03, 6.6, 8.92], [-6.49, 0.52, 9.94], [-8.11, 3.33, 9.87], [-2.23, 9.31, 10.81], [-4.25, 0.02, 11.24], [-8.39, 1.43, 11.57], [-0.25, 10.32, 12.5], [-1.92, 7.43, 12.52], [-3.9, -1.18, 13.42], [-7.19, 1.7, 13.81], [-0.13, 8.16, 14.2], [-5.69, 0.03, 15.21], [-2.43, 0.05, 15.14], [-3.34, 7.92, 16.1], [-1.07, 9.02, 16.26], [-0.84, 6.56, 16.62], [-6.45, 0.68, 18.25], [-8.31, 3.61, 17.71], [-1.98, -0.91, 18.41], [-4.19, 0.02, 19.17], [-0.3, 7.56, 19.49], [-1.74, 5.02, 21.04], [-1.84, 4.88, 32.91], [-0.29, 2.2, 31.87], [-3.39, 2.2, 31.11], [-1.84, 4.89, 29.87], [-0.29, 2.2, 28.69], [-3.39, 2.2, 27.69], [-1.84, 4.88, 26.59], [-0.26, 2.18, 25.48], [-3.41, 2.06, 24.24], [-1.96, 4.76, 23.64], [-0.58, 2.29, 22.1], [-3.07, 2.79, 19.75], [-1.84, -0.49, 32.91], [-0.29, 7.57, 31.87], [-3.39, 7.57, 31.11], [-1.84, -0.49, 29.87], [-0.29, 7.57, 28.69], [-3.39, 7.57, 27.69], [-1.84, -0.49, 26.59], [-0.26, 7.59, 25.55], [-3.41, 7.55, 24.18], [-1.74, -0.57, 23.5], [-0.51, 7.28, 22.47], [-3.03, 7.93, 20.53], [-6.5, 2.2, 32.91], [-4.94, -0.49, 31.87], [-8.04, -0.49, 31.11], [-6.49, 2.2, 29.87], [-4.94, -0.49, 28.69], [-8.05, -0.49, 27.69], [-6.49, 2.2, 26.59], [-4.98, -0.53, 25.38], [-8.07, -0.48, 24.28], [-6.48, 2.29, 23.28], [-4.67, -0.21, 22.02], [-7.95, -0.09, 20.92], [-6.5, -3.18, 32.91], [-4.94, 4.88, 31.87], [-8.04, 4.89, 31.11], [-6.49, -3.18, 29.87], [-4.94, 4.88, 28.69], [-8.05, 4.88, 27.69], [-6.49, -3.18, 26.59], [-4.98, 4.89, 25.42], [-8.0, 4.95, 24.32], [-6.5, -3.2, 22.85], [-4.68, 4.89, 21.82], [-8.54, 4.36, 20.93]], "relaxed_positions_A": [[-9.26, -5.18, 7.41], [-6.27, 2.76, 8.12], [-4.07, 3.74, 8.76], [-4.13, 1.22, 8.92], [-0.29, 0.52, 9.94], [-1.9, 3.33, 9.87], [-5.34, 3.93, 10.81], [-7.35, 5.39, 11.24], [-2.18, 1.43, 11.57], [-3.36, 4.95, 12.5], [-5.03, 2.06, 12.52], [-7.0, 4.2, 13.42], [-0.98, 1.7, 13.81], [-3.24, 2.79, 14.2], [-8.92, 5.39, 15.21], [-5.48, 5.34, 15.11], [-6.41, 2.5, 16.23], [-4.1, 3.67, 16.5], [-3.85, 1.19, 16.92], [-0.5, 1.16, 18.88], [-1.69, 3.5, 17.28], [-5.53, 4.08, 18.68], [-7.43, 5.67, 18.89], [-2.16, 0.16, 20.79], [-5.68, 2.01, 20.46], [-3.05, 5.57, 7.41], [-0.06, 2.76, 8.12], [-7.17, -1.63, 8.76], [-7.24, -4.15, 8.92], [-3.39, 5.9, 9.94], [-5.0, -2.04, 9.87], [-8.44, -1.44, 10.81], [-1.14, 5.39, 11.24], [-5.28, 6.8, 11.57], [-6.46, -0.43, 12.5], [-8.13, -3.32, 12.52], [-0.8, 4.2, 13.42], [-4.09, 7.08, 13.81], [-6.34, -2.59, 14.2], [-2.68, 5.41, 15.15], [-8.55, 0.02, 15.08], [0.02, 2.72, 15.78], [-7.12, -1.69, 16.35], [-7.1, 6.55, 16.63], [-3.45, 5.81, 17.91], [-5.03, -1.96, 17.84], [-8.33, -1.14, 18.38], [-1.15, 5.38, 18.77], [-5.47, 6.78, 19.78], [-7.88, -2.98, 20.22], [-6.15, 0.19, 7.41], [-3.17, 8.14, 8.12], [-0.96, 9.12, 8.76], [-1.03, 6.6, 8.92], [-6.49, 0.52, 9.94], [-8.11, 3.33, 9.87], [-2.23, 9.31, 10.81], [-4.25, 0.02, 11.24], [-8.39, 1.43, 11.57], [-0.25, 10.32, 12.5], [-1.92, 7.43, 12.52], [-3.9, -1.18, 13.42], [-7.19, 1.7, 13.81], [-0.13, 8.16, 14.2], [-5.69, 0.04, 15.17], [-2.4, 0.02, 15.13], [-3.32, 7.94, 16.1], [-1.04, 9.02, 16.29], [-0.83, 6.56, 16.66], [-6.43, 0.49, 18.08], [-8.32, 3.59, 17.75], [-1.99, -0.98, 18.42], [-4.19, 0.03, 19.15], [-0.24, 7.51, 19.52], [-1.68, 4.97, 21.08], [-1.86, 4.85, 32.93], [-0.3, 2.16, 31.89], [-3.41, 2.16, 31.13], [-1.86, 4.85, 29.89], [-0.3, 2.16, 28.71], [-3.41, 2.16, 27.71], [-1.86, 4.85, 26.61], [-0.25, 2.14, 25.49], [-3.44, 2.05, 24.31], [-2.0, 4.78, 23.67], [-0.59, 2.28, 22.14], [-3.0, 2.8, 19.65], [-1.86, -0.52, 32.93], [-0.3, 7.54, 31.89], [-3.41, 7.54, 31.13], [-1.86, -0.52, 29.89], [-0.3, 7.54, 28.71], [-3.41, 7.54, 27.71], [-1.86, -0.53, 26.61], [-0.26, 7.58, 25.58], [-3.43, 7.55, 24.25], [-1.8, -0.57, 23.5], [-0.52, 7.25, 22.49], [-3.0, 7.82, 20.52], [-6.51, 2.16, 32.93], [-4.96, -0.53, 31.89], [-8.06, -0.52, 31.13], [-6.51, 2.16, 29.89], [-4.96, -0.52, 28.71], [-8.06, -0.53, 27.71], [-6.51, 2.16, 26.61], [-5.03, -0.56, 25.36], [-8.12, -0.52, 24.29], [-6.5, 2.23, 23.29], [-4.69, -0.26, 21.98], [-7.89, -0.08, 20.91], [-6.51, -3.21, 32.93], [-4.96, 4.85, 31.89], [-8.06, 4.85, 31.13], [-6.51, -3.21, 29.89], [-4.96, 4.85, 28.71], [-8.06, 4.85, 27.71], [-6.51, -3.21, 26.61], [-5.03, 4.87, 25.44], [-8.05, 4.87, 24.34], [-6.53, -3.28, 22.86], [-4.73, 4.75, 21.86], [-8.56, 4.34, 20.96]], "largest_force_eV_per_A": 0.061}, "notes_on_the_results": {"warnings": ["The joined cell has rearranged, moving an atom of Ge in IrGe₄ by 2.6 Å and an atom of Y in YMg by 1.6 Å, and another search could end elsewhere.", "The crystals have begun to react or mix, and the values include that. These atoms have lost at least half of their shortest bonds to their own crystal, and are bonded to the other: 1 Ge of IrGe₄ (from Ge to Y)."]}, "run_times": ["structure search with the learned potential PET-MAD and D3 (123 atoms): 576 s on 16 vCPUs (AMD EPYC).", "r²SCAN+rVV10 relaxation of a slab in our DFT code, 7 runs (48 to 123 atoms): 114 to 602 s each on 16 vCPUs (Intel Xeon).", "r²SCAN+rVV10 single point of a slab in our DFT code (123 atoms): 202 s on 60 vCPUs (Intel Xeon).", "r²SCAN+rVV10 single point of a slab in our DFT code, 6 runs (48 to 123 atoms): 95 to 660 s each on 16 vCPUs (Intel Xeon)."]}